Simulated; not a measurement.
{"formula": "Ba2BiO4", "space_group": "P1", "property": "point defect", "of": {"defect": "F on O's site", "site": ["O", "1a", 0.63, 0.6256, 0.1806]}, "method": {"name": "HSE06 supercell at one k-point, with the atoms held where r²SCAN left them after a search in PBEsol, and corrected for its size", "program": "VASP 6.6.1, with our DFT code for the band gap and the permittivities, and pydefect 0.10.1 for the correction", "known_error": "Twenty donors' levels were 0.13 eV from measured ones on average, but the eight deeper than 0.1 eV were 0.3 off and the worst 1.2."}, "notes": ["Only the nearest neighbours are listed, so longer bonds may be left out."], "caution": "Some of these results are doubtful; see the notes after them.", "values": {"host_band_gap_eV": 0.66, "stable_charges": null, "transition_levels": [{"charges": "+1/-1", "above_valence_band_eV": null, "below_conduction_band_eV": null}]}, "structure": {"cell": {"a": 6.223, "b": 6.202, "c": 14.113, "alpha": 102.58, "beta": 102.72, "gamma": 90.15}, "sites": [["Ba", "1a", 0, 0, 0], ["Ba", "1a", 0.0765, 0.5949, 0.2049], ["Ba", "1a", 0.2571, 0.7192, 0.4988], ["Ba", "1a", 0.3608, 0.33, 0.7046], ["Ba", "1a", 0.4715, 0.4784, 0.9981], ["Ba", "1a", 0.6008, 0.0655, 0.2035], ["Ba", "1a", 0.7262, 0.2461, 0.4979], ["Ba", "1a", 0.8286, 0.8477, 0.7054], ["Bi", "1a", 0.1631, 0.1576, 0.3516], ["Bi", "1a", 0.413, 0.9102, 0.8515], ["Bi", "1a", 0.6667, 0.6575, 0.3515], ["Bi", "1a", 0.916, 0.408, 0.8518], ["O", "1a", 0.0535, 0.4441, 0.023], ["O", "1a", 0.0491, 0.0437, 0.1922], ["O", "1a", 0.1678, 0.1463, 0.8376], ["O", "1a", 0.1688, 0.6629, 0.84], ["O", "1a", 0.2688, 0.275, 0.5112], ["O", "1a", 0.3658, 0.8406, 0.6916], ["O", "1a", 0.3941, 0.3863, 0.3307], ["O", "1a", 0.4061, 0.9184, 0.3534], ["O", "1a", 0.4531, -0.003, 0.0111], ["O", "1a", 0.63, 0.6256, 0.1806], ["O", "1a", 0.6601, 0.1586, 0.8648], ["O", "1a", 0.6593, 0.6765, 0.8617], ["O", "1a", 0.7124, 0.6956, 0.5205], ["O", "1a", 0.7844, 0.2838, 0.683], ["O", "1a", 0.9218, 0.398, 0.3492], ["O", "1a", 0.9362, 0.9281, 0.3752]], "relaxed_in": "r²SCAN", "starting_structure": "a guess, made by putting other elements into another crystal's structure, and relaxing or resizing it with learned potentials"}, "ground_state": {"method": "r²SCAN", "program": "our DFT code", "energy_above_hull_meV_per_atom": 0, "magnetic_order": "none"}, "notes_on_the_results": {"notes": ["Charges from +1 to −1 were calculated, in a supercell of 112 atoms whose images lie 12.4 Å apart. There, at one mean-value k-point, away from Γ, VASP relaxed ten defect structures with PBEsol, and then, with r²SCAN, the best at each charge that the defect held. A relaxation stops, often at its first step in the second functional, once it is predicted to gain under 4 meV more in the first or 8 meV in the second, and that gain is counted. One that runs out of steps may have up to 50 meV left. The size correction (after Kumagai and Oba) uses a static permittivity of 20 to 31 by axis. Of three sites it is on the one that is lowest at a charge of +1, by 1.03 and 1.05 eV in PBEsol. Its other charges were started only there, and on another site its levels may differ. Of the 16 sites that O has, only three were calculated.", "VASP then ran HSE06 on two of the defect's structures and on the perfect cell, with the atoms held. Those are the states that were stable in r²SCAN or might become so, and the hybrid hasn't tested any other charge. The valence-band top is the perfect cell's highest level, moved by r²SCAN's step from its k-point to the true top, and the gap of 0.7 eV is HSE06's by our DFT code. These values leave out spin–orbit coupling, which narrows the ground state's gap by 0.06 eV.", "As the Fermi level rises through the gap, the defect's charge seems to go from +1 to −1. (+1/−1) isn't settled: at a charge of 0, not every starting structure settled in the search for a distortion that traps its electron. Whatever that state's energy, the charges +1 and −1 cross 0.56 eV above the valence-band top and 0.11 eV below the conduction-band bottom, so the donor level is at least that deep. The charge of −1 may not be stable at all, since the state at a charge of 0 may lie lower.", "Counting from the valence-band top, the study from r²SCAN's energies, in the same gap, has (+1/−1) unsettled at 0.62 eV.", "At a charge of +1, it has 3 Ba at 2.53 to 2.74 Å and 1 Bi at 2.66 Å, where O had 1 Bi at 2.34 Å and 3 Ba at 2.51 to 2.74 Å, and lies 0.3 Å off the site. At a charge of −1, it has 3 Ba at 2.51 to 2.75 Å and 1 Bi at 2.70 Å, where O had 1 Bi at 2.34 Å and 3 Ba at 2.51 to 2.74 Å, and lies 0.4 Å off the site.", "At a charge of −1, HSE06 leaves a force of 0.8 eV/Å, net of any in the perfect cell, on an atom, so that state might gain up to some tenths of an eV by relaxing.", "Not every starting structure settled in the search for a distortion that traps an electron at a charge of +1, so a lower state at a charge of 0 may have been missed.", "The remaining notes are on the crystal's structure and ground state.", "In r²SCAN, a gap as narrow as this crystal's is often half the real one, or less."]}, "run_times": {"this_property": ["Our DFT code, r²SCAN single point (28 atoms, 24 k-points): 12 s on 16 vCPUs (AMD EPYC).", "Our DFT code, HSE06 single point with band energies (28 atoms, 32 k-points, bands at 4 k-points): 8.2 min on 32 vCPUs (AMD EPYC).", "Our DFT code, r²SCAN single point with band energies (28 atoms, 50 k-points, bands at 4 k-points): 29 s on 16 vCPUs (AMD EPYC).", "Our DFT code, r²SCAN DFPT Γ-point phonons, permittivity and Born charges with their ground state (28 atoms, 50 k-points, 147-point k-mesh for the density and further k-points of its own for the field's response): 24 min on 16 vCPUs (AMD EPYC).", "pydefect, finite-size charge corrections, 12 runs: 2 to 4 s each on 4 vCPUs (AMD EPYC), summing to 36 s.", "Its runs, timed or not, include those on the perfect crystal, and the semilocal search for the defect's structures."]}}